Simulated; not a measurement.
{"formula": "K2Mg2Be3F12", "space_group": "P2_13", "property": "effective masses", "method": {"name": "r²SCAN without spin–orbit coupling or phonons, as the bare bands' conductivity masses, averaged over each edge's carriers at 300 K", "program": "The DFT code and BoltzTraP2 26.3.1", "known_error": "We have no test on bands as narrow as its holes', whose masses depend strongly on the functional, and whose real carriers often hop as small polarons, while in our tests the electrons' masses of 12 semiconductors were 8% off HSE06's."}, "notes": ["The distance to the next band is the least at one k-point, among the states within 0.1 eV of the edge.", "A density-of-states mass gives the effective density of states at 300 K, and can lie under the conductivity mass where a band isn't parabolic.", "Coordinates of k are in the reciprocal axes of the conventional cell.", "The remaining notes are on the crystal's structure and ground state.", "The gap of a halide in r²SCAN is typically 25 to 35% too narrow, by our tests."], "structure": {"cell": {"a": 9.854}, "sites": [["K", "4a", 0.0646, 0.0646, 0.0646], ["K", "4a", 0.2965, 0.2965, 0.2965], ["Mg", "4a", 0.5845, 0.5845, 0.5845], ["Mg", "4a", 0.8523, 0.8523, 0.8523], ["Be", "12b", 0.0406, 0.7288, 0.1267], ["F", "12b", 0.0022, 0.5806, 0.1526], ["F", "12b", 0.0176, 0.809, 0.2595], ["F", "12b", 0.0215, 0.9463, 0.7985], ["F", "12b", 0.0766, 0.1886, 0.7397]], "relaxed_in": "r²SCAN", "starting_structure": "a measured one from the Crystallography Open Database"}, "values": {"electron_mass_mₑ": 0.6, "electron_density_of_states_mass_mₑ": 0.6, "effective_density_of_conduction_states_at_300_K_per_cm3": 1.2e+19, "conduction_bottom_at": "Γ", "distance_to_the_next_conduction_band_eV": 1.31, "hole_mass_mₑ": 33, "hole_density_of_states_mass_mₑ": 22, "effective_density_of_valence_states_at_300_K_per_cm3": 2.5e+21, "valence_top_at": "near k = (0.22, 0, 0)", "distance_to_the_next_valence_band_eV": 0.0}, "ground_state": {"method": "r²SCAN", "program": "dft", "energy_above_hull_meV_per_atom": 1, "magnetic_order": "none"}, "run_times": {"this_property": ["r²SCAN single point with band energies, 8 runs (76 atoms, 3×3×3 k-mesh): from 12 s (bands at 1 k-point) to 4.4 min (bands at 160 k-points) on 16 vCPUs, summing to 14 min.", "BoltzTraP2, band interpolation and Boltzmann transport (76 atoms, 30 bands, 70 irreducible k-points): 6 s on 4 vCPUs (AMD EPYC).", "Together these used 3.8 vCPU-hours."]}}